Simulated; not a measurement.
{"formula": "TlCu2ZrF8", "space_group": "C2/m", "property": "magnetic ground state among collinear orders", "method": {"name": "r²SCAN", "program": "dft", "known_error": "On oxides and halides that come out as metals without a U in our tests, it told rightly whether a magnet has a net moment or is an antiferromagnet in 25 of 44, and gave moments to 32 of 38 that have no magnetic order. Its competing phases and elements may have used any of our builds. Put on one zero, their energies agreed within 0.13 meV per atom in nine of ten, but about one magnetic run in fifty ended in another state."}, "notes": ["The moments are spins alone, and a site's is that within a sphere whose radius is about 0.4 of its atom's shortest bond.", "A label such as F2 counts that element's sites, in the structure's order.", "The values with spin–orbit coupling rest on a further run, with no atom moved and the spins started along c. All the others leave it out.", "Without a U, r²SCAN can turn an insulating oxide or halide with moments into a metal.", "r²SCAN can give a metal moments that are too large, or that the real one lacks, and can choose the wrong order."], "caution": "Some of these results are doubtful; see the notes after them.", "structure": {"cell": {"a": 8.169, "b": 6.321, "c": 7.959, "beta": 110.22}, "sites": [["Tl", "2a", 0, 0, 0], ["Cu", "4i", 0.4566, 0, 0.7949], ["Zr", "2c", 0, 0, 0.5], ["F", "4i", 0.2614, 0, 0.5626], ["F", "4i", 0.3416, 0, 0.9844], ["F", "8j", 0.0303, 0.2203, 0.6912]], "relaxed_in": "r²SCAN", "starting_structure": "a calculated one from the Alexandria database"}, "values": {"magnetic_order": "ferromagnetic", "kind_of_order_is_decided_in_this_method": false, "net_moment_μB_per_formula_unit": 1.0, "magnetisation_T": 0.06, "site_moments_μB": {"Cu": 0.42, "F2": 0.05}, "spin_polarisation_at_fermi_level_percent": -100, "whole_band_gap_of_the_insulating_spin_eV": 3.5, "with_spin_orbit": {"sizes_of_spin_moments_μB": {"Cu": 0.42}, "net_spin_moment_μB_per_formula_unit": 0.99}, "without_it_on_the_same_k_points": {"sizes_of_spin_moments_μB": {"Cu": 0.42}, "net_spin_moment_μB_per_formula_unit": 1.0}, "list_of_orders": [{"order": "parallel spins", "energy_meV_per_magnetic_atom": 0}, {"order": "spins opposed in none of the Cu–Cu pairs at 3.09 Å, none at 4.98 Å and all at 5.16 Å", "energy_meV_per_magnetic_atom": 0.2}, {"order": "spins opposed in none of the Cu–Cu pairs at 3.09 Å, all at 4.98 Å and half at 5.16 Å", "energy_meV_per_magnetic_atom": 0.3}, {"order": "spins opposed in none of the Cu–Cu pairs at 3.09 Å, none at 4.98 Å and half at 5.16 Å", "energy_meV_per_magnetic_atom": 0.6}, {"order": "spins opposed in all of the Cu–Cu pairs at 3.09 Å, none at 4.98 Å and all at 5.16 Å", "energy_meV_per_magnetic_atom": 32}]}, "ground_state": {"method": "r²SCAN", "program": "dft", "energy_above_hull_meV_per_atom": 119}, "notes_on_the_results": {"notes": ["By their coarse meshes of k-points, the list's energies can be several meV off.", "The polarisation is averaged over about 0.1 eV, and is negative since it favours the minority spin.", "The magnetic order is undecided, since the lowest states are too close to rank with confidence. One of them has opposed spins and no net moment, and the values are for another.", "This is the lowest state found from 16 collinear starts. The list's distances and energies, per Cu, are from rougher runs with fewer k-points, on the structure relaxed from parallel spins. With the full k-points, and relaxed only where that promised a gain, the best other state lies 0.2 meV per Cu higher. The list leaves out further states, from +1.0 up.", "The ground state's Fermi level lies about 0.2 eV above a gap of about 0.9 eV, with 1 electron between them for every 12 atoms, and about 0.2 eV below a gap of about 1.9 eV, with 1 hole between them for every 12 atoms. It is a half-metal, with its gap in the majority spin."]}}